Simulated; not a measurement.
{"formula": "Ba3Nb2O7", "space_group": "I4/mmm", "property": "plasma frequency and Fermi velocity", "method": {"name": "r²SCAN", "program": "The DFT code and BoltzTraP2 26.3.1", "known_error": "In our tests on 28 metals, its plasma frequencies missed the measured ones by 13% in the median and were mostly too high, most of all in the magnets Fe and FeSn, at 1.7 and 2.6 times the measured."}, "notes": ["BoltzTraP2 interpolated the bands from 273 irreducible k-points. The sums over the Fermi surface are at 300 K, without spin–orbit coupling. The plasma frequency is Drude's, unscreened. All electrons are taken to have one mean free path λ, which isn't calculated. Correlations that make electrons heavier are left out."], "values": {"plasma_frequency_eV": 3.31, "rms_fermi_velocity_1e5_m_per_s": 5.29, "resistivity_times_mean_free_path_1e-16_ohm_m2": 24.4, "lowest_plasma_frequency_eV": 0.94, "highest_plasma_frequency_eV": 3.99, "resistivity_times_mean_free_path_along_best_axis_1e-16_ohm_m2": 16.8, "resistivity_times_mean_free_path_along_worst_axis_1e-16_ohm_m2": 259}, "structure": {"cell": {"a": 4.093, "c": 21.657}, "sites": [["Ba", "2a", 0, 0, 0], ["Ba", "4e", 0, 0, 0.1857], ["Nb", "4e", 0, 0, 0.405], ["O", "2b", 0, 0, 0.5], ["O", "4e", 0, 0, 0.3095], ["O", "8g", 0, 0.5, 0.095]], "relaxed_in": "r²SCAN", "starting_structure": "a calculated one, made by putting other elements into a structure from the Materials Project or the Crystallography Open Database and relaxing it with the learned potential PET-OMat"}, "ground_state": {"method": "r²SCAN", "program": "dft", "energy_above_hull_meV_per_atom": 0, "magnetic_order": "none"}, "notes_on_the_results": {"notes": ["The plasma frequency is 3.99 eV in the ab plane and 0.94 along c, with a root mean square of 3.31. On their own k-mesh, these sums have 0.23 states per eV and atom at the Fermi level.", "The resistivity times λ is 16.8 × 10⁻¹⁶ Ω m² in the ab plane and 259 along c, with a harmonic mean of 24.4."]}, "run_times": {"this_property": ["r²SCAN single point with band energies (12 atoms, 256 k-points, bands at 60 k-points): 41 s on 4 vCPUs (AMD EPYC 7R43).", "r²SCAN single point with band energies, 4 runs (12 atoms, 256 k-points): from 6 s (bands at 119 k-points) to 17 s (bands at 320 k-points) on 16 vCPUs (AMD EPYC), summing to 49 s.", "BoltzTraP2, band interpolation and Boltzmann transport, 3 runs (12 atoms, 5 bands): from 5 s (60 irreducible k-points) to 5 s (273 irreducible k-points) on 4 vCPUs (Intel Xeon), summing to 15 s.", "Together these used 17 vCPU-minutes."]}}